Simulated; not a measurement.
{"formula": "Sc11Ga4Al9", "space_group": "Cmmm", "property": "Bader charges", "method": {"name": "r²SCAN, with Bader's analysis of the density", "program": "our DFT code", "known_error": "In our tests on over 100 crystals, our DFT code's and VASP's mean charges of an element differed by 0.01 e in the median, and by about 0.3 e at most, in perchlorates, where our DFT code's match a calculation with all the electrons."}, "notes": ["Sites are numbered by element in the order of the structure's list, and are given only where an element's atoms differ by 0.05 e or more.", "A Bader charge is not an oxidation state: in a salt it's usually smaller, and in an alloy it also counts how the atoms share the space.", "Our own script averages the atoms' charges, and gives any maximum of the density on a bond between two like atoms of a non-metal or metalloid to those atoms.", "Electrons between the atoms, as in an electride, count as an atom's unless the density has a maximum there."], "caution": "The crystal's structure or ground state is in some doubt; see the notes after the results.", "structure": {"cell": {"a": 13.342, "b": 20.422, "c": 3.333}, "sites": [["Sc", "2a", 0, 0, 0], ["Sc", "4g", 0.2969, 0, 0], ["Sc", "4i", 0, 0.1632, 0], ["Sc", "4i", 0, 0.3706, 0], ["Sc", "8p", 0.2282, 0.1783, 0], ["Ga", "8q", 0.1579, 0.3984, 0.5], ["Al", "2c", 0.5, 0, 0.5], ["Al", "8q", 0.1036, 0.2682, 0.5], ["Al", "8q", 0.1412, 0.0736, 0.5]], "relaxed_in": "r²SCAN", "starting_structure": "a calculated one from the Alexandria database"}, "values": {"mean_charges_e": {"Sc": 1.32, "Ga": -1.85, "Al": -0.78}, "charges_of_unlike_sites_e": {"Sc1": 1.28, "Sc2": 1.39, "Sc3": 1.25, "Sc4": 1.4, "Sc5": 1.28, "Al1": -0.06, "Al2": -0.9, "Al3": -0.85}, "mean_basin_volumes_Å3": {"Sc": 12.5, "Ga": 25.3, "Al": 23.9}}, "ground_state": {"method": "r²SCAN", "program": "our DFT code", "energy_above_hull_meV_per_atom": 57, "magnetic_order": "antiferromagnetic"}, "notes_on_the_results": {"notes": ["The remaining notes are on the crystal's structure and ground state.", "DFT often gives a metal weak moments that the real one lacks, so this one's may not be real."]}, "run_times": {"this_property": ["Our DFT code, r²SCAN single point with Bader charges (24 atoms, 192 k-points, spin-polarised): 3.0 min on 16 vCPUs (AMD EPYC)."]}}